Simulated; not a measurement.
{"film": "RhAl", "face": "RhAl(110)", "precursor": "Rh(CH2CHCH2)(CO)2", "co_reactants": ["Al(CH3)3"], "about": "A calculated cycle of thermal atomic layer deposition (ALD), in growth on one face of the film itself, so it says nothing of nucleation on another material. Its values are calculated, and use a measurement only where they say so. The precursor and the process may never have been tried, and volatility wasn't calculated. * marks an adsorbed species, (g) a gas and (s) a solid. Formulas show which atoms are joined, and no multiple bonds.", "caveat": "In rev-vdW-DF2's tests of this slab with Cl, CO and an adatom, a finer k-mesh than the energies' moved an energy of adsorption by up to 0.04 eV (2.3%), a wider cell (where the site was the same) by 0.009 eV (0.5%), and more held layers by 0.06 eV (3.7%), where the percentages are of those energies' mean size.", "series": ["Thermal ALD on RhAl(110) with Al(CH3)3, in which the metal's precursor changes", "Thermal ALD on RhAl(110) from Rh(CH2CHCH2)(CO)2, in which the co-reactant changes", "Thermal ALD from Rh(CH2CHCH2)(CO)2 and Al(CH3)3, in which the film or its face changes"], "conditions": "Rh(CH2CHCH2)(CO)2 at 10 Pa for 2 s, then Al(CH3)3 at 100 Pa for 10 s, each followed by 5 s in vacuum. Single Al(CH3)3 units are in equilibrium with larger molecules, which are taken to land as such units with no barrier.", "method": {"slab": "The slab was cut from the crystal at rev-vdW-DF2's lattice (a = 2.990 Å), and is 6.4 Å thick, with its lowest 50% of atoms held and Al and Rh outermost. In rev-vdW-DF2 it had the lowest surface energy of 8 endings of 5 low-index faces that aren't polar, each in its smallest cell, at chemical potentials midway between those of the film's equilibria with its two neighbouring solids.", "dft": "Plane-wave PAW DFT in our DFT code. Each adsorbed fragment and each step was calculated alone on a slab about 11 to 14 Å wide. Learned potentials proposed poses and paths, and rev-vdW-DF2 gave the structures and the adsorbates' harmonic vibrations. r²SCAN+rVV10, optB88-vdW and RPBE are single points on those. optB88-vdW is close kin to rev-vdW-DF2, so their agreement shows little. RPBE has no dispersion, and can leave a molecule unbound on those structures, which acts as a false barrier to its landing, so its kinetics means little for bulky precursors.", "network": "The steps were listed by rule: the loss of each ligand, the scissions of small fragments, chosen transfers of H and of ligands, and the ways to volatile products. A step outside that list may be faster. A metal complex or silane that any of our cycles doses is taken only in the pose in which it lands, even where a step makes it on the face. Some have a form that is lower by 0.2 to about 2 eV, so such a step can be far too slow. A larger ligand breaks down only by the one or two routes that a rough search with the learned potential PET-MAD found easiest, and takes H in one order. That choice matters: for one Ru precursor, adding other cycles' carbon fragments cut the growth 7 to 600 times, and the precursor's own deposition thousands of times. The co-reactant by itself runs on all this cycle's steps, which depend on the precursor's ligands, so its own deposit, and whether growth counts as self-limited, can differ greatly between cycles on one face.", "rates": "Harmonic transition-state theory, on the adsorbates' own modes less a saddle's lowest, with those under 50 cm⁻¹ raised to that, and ideal gases with their full entropy. There's no tunnelling, and equivalent paths count once. Diffusion and a molecule's landing in its adsorbed state are assumed to have no barrier. An atom joins or leaves a solid, with no barrier, as a bare adatom. On a flat face a lone one usually lies well above the solid, so the last ligand may leave more easily at a real step or island. A metal atom can also do so with one of the face's O, as at a kink, and in a further run with one halogen. Either can give etching, which may or may not be real. Where DFT's layers of a compound film's own elements, or of Al or Zn, gather into islands, atoms also pass straight between those and the solids, which can speed etching as well as growth, though a step's values are a lone adatom's. Other atoms first have to leave theirs.", "simulation": "Our own mean-field rate equations, with 15 sites a nm² and nothing fitted to measurements, ran from the clean face for up to 100 cycles. Residues can go on building up for thousands, so even a growth that isn't marked as still changing may later fall, or stop. By-products never return, one with a metal, Si or B but no C or H leaves no faster than its vapour pressure in that functional allows (where it isn't also a reactant, and the calculated solids and 100 Pa of O2 can make it up; RPBE's is often many powers of ten above the others', and can give false etching), and the face keeps its structure. In a cycle, residues stay on top and block the face, and a solid that their chemical potentials favour is only noted. The precursor was also run by itself, on the steps that all its cycles on this face share, and once more with its metal's carbides, nitrides, oxides and phosphides free to grow and one atomic layer of the film within reach. Any carbon of its own can also become graphite, with no barrier, in a third such run, and in no other. In those three its own O, and its N except on a nitride, are crowded as its other fragments are. No other solid has a surface of its own, so the model can miss the growth of an oxide that ends a real window. The cycles ended sooner only where they repeated exactly, or were very slow to integrate. Any others are marked as still changing if their deposit varied by over 5% plus 0.005 atoms a nm² in the last 30, unless they swing. A swing's mean can depend on the time steps. The metal and each calculated compound of the film's two elements can grow, with no barrier to nucleation or to mixing, though a bare metal atom reaches a compound only through its pure solid, and one atomic layer of the earlier film can react in each cycle, or in the whole of a reactant's run by itself. Many windows rest on that depth. Bare foreign adatoms that are under 1e-20 a site name no solid, unless the face also holds islands of them, or bare carbon chains.", "crowding": "A fragment's binding weakens as in DFT's layers of it, or of one with the same two or more atoms other than H, and steeply beyond the densest, which a small cell can make too sharp for a large ligand. Any other, and NH3, is raised by the layer's spreading pressure times its van der Waals footprint, and if it's volatile by at most its binding. Any attraction in DFT's layers is left out, unless single atoms gather into islands. A gas with a calculated vapour pressure counts as volatile above 1e-4 Pa, a sharp switch that can itself start or stop the growth. Only this cycle's own layers lend their curves, so another cycle on this face may crowd the same fragment differently. A molecule that may lie on top of the layer takes almost no room, so one that evaporates slowly can pile up past a layer. A metal complex's saddle is raised as its reactants are, and any other by the mean of its two sides. There are no hydrogen bonds between unlike species, so NH3 and H2O are hindered too much. In 5678 of our rev-vdW-DF2 calculations of a fragment or a saddle in a layer of another, made after this rule was chosen, the mean rise was 0.52 eV, and 0.80 eV by this rule, whose mean error was 0.50 eV (77% of the rises' mean size). 40% of those layers were of O, CO, Cl or F, and 75% on pure metals. A full layer can jam, since a step's products need their whole size in it, which can give a false lack of growth. Growth can be very sensitive to those sizes: making one residue 7% smaller cut one cycle's a hundredfold, and giving fragments that differ only in H their own sizes, in place of one, moved some onsets by over 200 K, in several functionals alike. The model also assumes that H crowds only H, that bare metal atoms crowd only each other, that a co-reactant's own O, N, halogen, Si, B, Al or Zn species crowd only each other (but for O beside a halide or oxide precursor), and that all the rest crowd each other. In DFT's layers those groups do crowd each other. The assumption stands in for a real layer's defects and for reactions on top of it, so the groups' amounts can add up to more than a real face holds. One further run has a single group. Where a layer was calculated in two cells, and its lone fragment binds more strongly in the wider one than in the narrower, that gain is left out, as is any smaller repulsion."}, "checks_against_measurements": ["This model missed our pass mark against published processes (70% of each outcome right, and temperatures within 50 K, better than guessing their median and 75% in order). So did an earlier version, whose cases guided its changes. It ran at its own doses, on flat faces, and is fitted to no case, but wasn't built blind to any. Growth counted, self-limited or not, at any temperature that the paper tried, unless one foreign solid stayed favoured. The figures are rev-vdW-DF2's. Its new cases are too few for a pass. Of 6 processes that grew the metal, it grew it in 3, but all of those are just old cases with one more dose. In 6 that grew an oxide or a nitride, it grew no metal, but nothing else either. For 7 precursors, its temperatures of decomposition were a mean 219 K from the published ones (42% of the absolute temperature; +162 K with its sign), or 120 K (23%; +40 K) if their carbon can become graphite, against 85 K for guessing their median. Many of the published ones are only upper bounds, and one is disputed. On the old cases, which are no test of the changes, it grew the metal in 19 of the 24 that did (RPBE in 4, and rev-vdW-DF2 in 2 if every adsorbate crowds every other), and wrongly in 3 of the 11 that didn't. It was off by 78 K (16%; +58 K) in 18 lowest reported temperatures of growth, against 47 K for guessing, and by 267 K (50%; +255 K) in 8 of decomposition, or 126 K (24%; +37 K) with graphite, against 86 K. Temperatures outside 50 to 650 °C count as those ends, and without graphite 9 of the 15 precursors didn't decompose below 650 °C. Most of the processes that grew the metal burn the ligands of Ru, Rh or Ir, and none confirms the model's growth from a chloride, or of a silicide or an aluminide.", "Against the tabulated enthalpies of 26 whole reactions of 12 precursors (halides, carbonyls and RuO₄), for each molecule of precursor, the mean absolute error was 1.57 eV (47% of the mean size) in rev-vdW-DF2, 1.59 (47%) in r²SCAN+rVV10, 1.94 (57%) in optB88-vdW and 1.76 (52%) in RPBE. Every one was too far uphill in every method, so the methods' spread doesn't show this error. VASP repeated three of them in all but RPBE, and was a further 0.05 to 0.36 eV uphill (2% to 13% of the error). In rev-vdW-DF2, 93 differences between them of over 0.3 eV (5.1 on average) were 15% off, and 95% had the right sign. So rev-vdW-DF2 missed our pass mark (0.5 eV and 15%). For 3 that burn two precursors' ligands, the mean absolute error was 5.53 eV (8.9% of the mean size) in rev-vdW-DF2, 4.46 (7.1%) in r²SCAN+rVV10, 5.67 (9.1%) in optB88-vdW and 4.88 (7.8%) in RPBE. So rev-vdW-DF2 missed our pass mark (the same).", "Against 15 barriers of small molecules on Ru, Rh, Ir and NiAl, derived from measurements (three are those of functionals that match molecular beams, one of them RPBE), the mean absolute error was 0.41 eV (46% of the mean size) in rev-vdW-DF2, 0.50 (55%) in r²SCAN+rVV10, 0.35 (39%) in optB88-vdW and 0.16 (18%) in RPBE. On average rev-vdW-DF2 put the 7 from the gas 0.56 eV (77%) too low, the 5 splittings on the surface 0.29 eV (31%) too low and the 3 recombinations 0.28 eV (22%) too high. In rev-vdW-DF2, 29 differences between them of over 0.2 eV (0.87 on average) were 58% off, and 86% had the right sign. So rev-vdW-DF2 missed our pass mark (0.2 eV and 25%, with differences under 50% off and 85% right in sign). RPBE met it. Trends between faces are barely tested. No measured case had a halogen, a precursor or a large ligand, or was on Mo or a silicide.", "Against 9 binding energies of H, O and small molecules on Ru, Rh and Ir, derived from measurements, the mean absolute error was 0.33 eV (29% of the mean size) in rev-vdW-DF2, 0.49 (43%) in r²SCAN+rVV10, 0.33 (29%) in optB88-vdW and 0.29 (25%) in RPBE. In rev-vdW-DF2, all of them were too strong. RPBE's error is mostly that of NH₃ and two alkanes, which it binds too weakly or not at all. In rev-vdW-DF2, 7 differences between them of over 0.2 eV (0.61 on average) were 25% off, and 100% had the right sign. So rev-vdW-DF2 missed our pass mark (0.2 eV and 25%, with differences under 50% off and 85% right in sign). Trends between faces are barely tested. No measured case had a halogen, a precursor or a large ligand, or was on Mo or a compound."], "this_network": {"fragments": 53, "steps": {"with a saddle": 81, "with an estimated top": 1}, "layers": 14}, "how_steps_are_given": "Each functional's list is the reaction energy and the barrier (electronic, in eV), and log10 of the rate constant per second at 200, 300 and 400 °C. All are for the bare face, and count from reactants that lie apart, so crowding changes them. A rate is the constant times each reactant's coverage, and a landing's is for one site at its dose's pressure. The bonds and the prefactor are rev-vdW-DF2's, and the prefactor goes with the electronic barrier at 300 °C. The lists of fastest steps rank only scissions, chosen transfers and desorption, and not additions or most other reverse steps, which may be faster.", "cycle": {"simulation": "rev-vdW-DF2's at 375 °C", "outcome": "growth, off the film's composition, with solid C favoured; the co-reactant by itself, from the clean face, goes on depositing its own metal", "its last cycle's balance for each Rh atom, to two figures, without traces but with side reactions, which an endless supply of gas can make huge": "Rh(CH2CHCH2)(CO)2(g) + 2 Al(CH3)3(g) → 0.015 Rh4Al13(s) + 0.27 Rh2Al5(s) + 0.0084 Rh2Al9(s) + 0.39 RhAl(s) + 0.045 CH3CHCH2(g) + 4 C2H2(g) + 2 CO(g) + 6.1 H2(g) + 0.81 CH3(g)", "route": "One closed route along that cycle's net flows, for one unit of Rh2Al5. Others run beside it, so its net reaction needn't be the balance.", "net": {"reaction": "2 Rh(CH2CHCH2)(CO)2(g) + 5 Al(CH3)3(g) → Rh2Al5(s) + 21/2 C2H2(g) + 4 CO(g) + 17 H2(g)", "electronic energy, and free energy at 200, 300 and 400 °C with each gas at 1 bar, in eV": {"rev-vdW-DF2": [27.79, 10.29, 7.4, 4.47], "r²SCAN+rVV10": [30.23, 12.73, 9.84, 6.91], "optB88-vdW": [27.8, 10.3, 7.41, 4.49], "RPBE": [27.44, 9.94, 7.05, 4.13]}, "agreement": "The functionals agree on the sign at 300 °C, where they differ by up to 2.79 eV, or 35% of its mean size.", "by_other_methods": {"about": "Enthalpy at 298 K, partly from measurement. The gases and the solid's free atoms are in each method, in Gaussians, with rev-vdW-DF2's vibrations. The atoms condense by their elements' measured enthalpies of sublimation (CRC Handbook, 2000), and a compound forms from its elements in rev-vdW-DF2. It has no spin–orbit coupling, whose lowering of a heavy atom would put deposition further downhill. No rate or simulation uses it. Against the tabulated enthalpies of 12 reductions of gaseous halides and oxides by H₂, the mean absolute error was 0.46 eV (20% of the mean size) in ωB97M-V, 0.55 (23%) in ωB97M(2) and 0.35 (15%) in CCSD(T). So ωB97M-V missed our pass mark (0.5 eV and 15%). On the 26 reactions by which the slabs' methods were checked, the mean absolute error was 0.72 eV (21% of the mean size) in ωB97M-V, 0.85 (25%) in ωB97M(2) and 0.32 (9.4%) in CCSD(T). On the 3 that burn ligands, the mean absolute error was 1.68 eV (2.7% of the mean size) in ωB97M-V, 1.68 (2.7%) in ωB97M(2) and 0.32 (2.1%) in CCSD(T) (on the 1 that gave a value). No scored case had Rh or Ir.", "enthalpy_at_25_°C_eV": {"CCSD(T)": 22.44, "ωB97M-V": 23.57, "ωB97M(2)": 24.1}}}, "doses": [{"dose": "Rh(CH2CHCH2)(CO)2", "sum": "2 Rh(CH2CHCH2)(CO)2(g) + 2 Al* → 2 RhAl(s) + 3 C2H2(g) + 4 CO(g) + 2 H2(g)", "steps": [{"step": "Rh(CH2CHCH2)(CO)2(g) → Rh(CH2CHCH2)(CO)2*", "times": "2", "rev-vdW-DF2": [-2.96, 0.0, 3.8, 3.7, 3.7], "r²SCAN+rVV10": [-3.33, 0.0, 3.8, 3.7, 3.7], "optB88-vdW": [-2.89, 0.0, 3.8, 3.7, 3.7], "RPBE": [-1.47, 0.0, 3.8, 3.7, 3.7]}, {"step": "Rh(CH2CHCH2)(CO)2* → Rh(CH2CHCH2)(CO)* + CO*", "times": "2", "rev-vdW-DF2": [-0.41, 0.28, 10.0, 10.5, 10.9], "r²SCAN+rVV10": [-0.46, 0.27, 10.1, 10.6, 11.0], "optB88-vdW": [-0.42, 0.26, 10.2, 10.7, 11.1], "RPBE": [-0.52, 0.2, 10.9, 11.3, 11.5], "bonds_at_the_saddle": "Rh–C 2.88 Å", "log10_prefactor": 13.0}, {"step": "Rh(CH2CHCH2)(CO)* → Rh(CH2CHCH2)* + CO*", "times": "2", "rev-vdW-DF2": [0.36, 0.7, 5.4, 6.6, 7.5], "r²SCAN+rVV10": [0.35, 0.63, 6.1, 7.2, 8.0], "optB88-vdW": [0.35, 0.75, 4.8, 6.2, 7.1], "RPBE": [0.2, 0.92, 3.1, 4.7, 5.8], "bonds_at_the_saddle": "Rh–C 2.52 Å", "log10_prefactor": 12.8}, {"step": "Rh(CH2CHCH2)* → Rh(CH2CHCH)* + H*", "times": "2", "rev-vdW-DF2": [0.13, 0.71, 6.4, 7.5, 8.2], "r²SCAN+rVV10": [0.11, 0.67, 6.8, 7.8, 8.5], "optB88-vdW": [0.28, 0.87, 4.7, 6.1, 7.0], "RPBE": [0.54, 1.02, 3.1, 4.7, 5.8], "bonds_at_the_saddle": "C–H 1.68 Å", "log10_prefactor": 13.7}, {"step": "Rh(CH2CHCH)* → Rh* + CH2CHCH*", "times": "2", "rev-vdW-DF2": [0.7, 0.94, 3.5, 5.2, 6.5], "r²SCAN+rVV10": [0.66, 0.96, 3.3, 5.1, 6.3], "optB88-vdW": [0.64, 0.87, 4.3, 5.9, 7.0], "RPBE": [0.62, 0.9, 4.0, 5.6, 6.8], "bonds_at_the_saddle": "Rh–C 2.92 Å", "log10_prefactor": 13.5}, {"step": "CH2CHCH* → CHCHCH* + H*", "times": "2", "rev-vdW-DF2": [0.03, 0.56, 8.2, 9.1, 9.7], "r²SCAN+rVV10": [0.0, 0.57, 8.1, 9.0, 9.6], "optB88-vdW": [0.09, 0.58, 8.0, 8.8, 9.5], "RPBE": [0.14, 0.65, 7.2, 8.2, 9.0], "bonds_at_the_saddle": "C–H 1.70 Å", "log10_prefactor": 14.0}, {"step": "CHCHCH* → C2H2* + CH*", "times": "2", "rev-vdW-DF2": [0.15, 1.21, 1.1, 3.2, 4.7], "r²SCAN+rVV10": [0.02, 1.29, 0.2, 2.5, 4.1], "optB88-vdW": [0.13, 1.18, 1.4, 3.5, 4.9], "RPBE": [0.21, 1.29, 0.2, 2.5, 4.1], "bonds_at_the_saddle": "C–C 2.36 Å", "log10_prefactor": 13.8}, {"step": "CO* → CO(g)", "times": "4", "rev-vdW-DF2": [1.88, 1.88, -3.6, -0.3, 2.0], "r²SCAN+rVV10": [2.06, 2.06, -5.5, -1.9, 0.7], "optB88-vdW": [1.81, 1.81, -2.9, 0.3, 2.5], "RPBE": [1.52, 1.52, 0.2, 2.9, 4.7], "log10_prefactor": 16.3}, {"step": "2 CH* → C2H2*", "rev-vdW-DF2": [-1.41, 0.62, 6.2, 7.4, 8.2], "r²SCAN+rVV10": [-1.43, 0.71, 5.2, 6.5, 7.5], "optB88-vdW": [-1.29, 0.72, 5.1, 6.4, 7.4], "RPBE": [-1.54, 0.56, 6.8, 7.9, 8.6], "bonds_at_the_saddle": "C–C 2.29 Å", "log10_prefactor": 12.8}, {"step": "C2H2* → C2H2(g)", "times": "3", "rev-vdW-DF2": [2.38, 2.38, -7.7, -3.4, -0.4], "r²SCAN+rVV10": [2.67, 2.67, -10.8, -6.0, -2.6], "optB88-vdW": [2.25, 2.25, -6.3, -2.3, 0.6], "RPBE": [1.7, 1.7, -0.5, 2.5, 4.7], "log10_prefactor": 17.5}, {"step": "2 H* → H2*", "times": "2", "rev-vdW-DF2": [0.47, 0.48, 7.8, 8.9, 9.7], "r²SCAN+rVV10": [0.49, 0.49, 7.6, 8.8, 9.6], "optB88-vdW": [0.45, 0.48, 8.0, 9.1, 9.9], "RPBE": [0.43, 0.45, 8.3, 9.3, 10.0], "bonds_at_the_saddle": "H–H 1.18 Å", "log10_prefactor": 13.2}, {"step": "H2* → H2(g)", "times": "2", "rev-vdW-DF2": [0.52, 0.52, 9.4, 10.3, 10.9], "r²SCAN+rVV10": [0.71, 0.71, 7.3, 8.5, 9.4], "optB88-vdW": [0.41, 0.41, 10.5, 11.2, 11.6], "RPBE": [0.3, 0.3, 11.7, 12.1, 12.5], "log10_prefactor": 14.8}, {"step": "Rh* → Rh(s)", "times": "2", "reaction_energy_eV": {"rev-vdW-DF2": -1.04, "r²SCAN+rVV10": -1.07, "optB88-vdW": -0.93, "RPBE": -0.76}}, {"step": "2/5 Rh(s) + Al* → 1/5 Rh2Al5(s)", "times": "5", "reaction_energy_eV": {"rev-vdW-DF2": -0.42, "r²SCAN+rVV10": -0.54, "optB88-vdW": -0.41, "RPBE": -0.66}}, {"step": "1/3 Rh2Al5(s) → 2/3 RhAl(s) + Al*", "times": "3", "reaction_energy_eV": {"rev-vdW-DF2": -0.32, "r²SCAN+rVV10": -0.27, "optB88-vdW": -0.33, "RPBE": -0.08}}]}, {"dose": "Al(CH3)3", "sum": "2 RhAl(s) + 5 Al(CH3)3(g) → Rh2Al5(s) + 2 Al* + 15/2 C2H2(g) + 15 H2(g)", "steps": [{"step": "Al(CH3)3(g) → Al(CH3)3*", "times": "5", "rev-vdW-DF2": [-1.47, 0.0, 5.0, 4.9, 4.9], "r²SCAN+rVV10": [-1.67, 0.0, 5.0, 4.9, 4.9], "optB88-vdW": [-1.43, 0.0, 5.0, 4.9, 4.9], "RPBE": [-0.42, 0.0, 3.9, 3.4, 3.0]}, {"step": "Al(CH3)3* → Al(CH3)2* + CH3*", "times": "5", "rev-vdW-DF2": [-0.13, 0.0, 13.0, 13.1, 13.1], "r²SCAN+rVV10": [-0.29, 0.0, 13.0, 13.1, 13.1], "optB88-vdW": [-0.01, 0.03, 12.8, 12.8, 12.8], "RPBE": [-0.05, 0.02, 12.9, 12.9, 12.9], "bonds_at_the_saddle": "Al–C 3.10 Å", "log10_prefactor": 13.1}, {"step": "Al(CH3)2* → Al(CH3)* + CH3*", "times": "5", "rev-vdW-DF2": [-0.3, 10.3, 10.7, 11.0], "r²SCAN+rVV10": [-0.35, 0.29, 9.8, 10.3, 10.7], "optB88-vdW": [0.2, 10.8, 11.2, 11.4], "RPBE": [-0.24, 10.3, 10.7, 11.0], "bonds_at_the_saddle": "Al–C 2.70 Å", "log10_prefactor": 12.9}, {"step": "Al(CH3)* → Al* + CH3*", "times": "5", "rev-vdW-DF2": [0.88, 1.46, -3.0, -0.4, 1.5], "r²SCAN+rVV10": [0.9, 1.58, -4.3, -1.4, 0.6], "optB88-vdW": [0.97, 1.47, -3.1, -0.4, 1.4], "RPBE": [1.29, 1.79, -6.5, -3.2, -0.9], "bonds_at_the_saddle": "Al–C 2.71 Å", "log10_prefactor": 12.5}, {"step": "2/3 RhAl(s) + Al* → 1/3 Rh2Al5(s)", "times": "3", "reaction_energy_eV": {"rev-vdW-DF2": 0.32, "r²SCAN+rVV10": 0.27, "optB88-vdW": 0.33, "RPBE": 0.08}}, {"step": "CH3* → CH2* + H*", "times": "15", "rev-vdW-DF2": [0.26, 0.64, 7.1, 8.1, 8.9], "r²SCAN+rVV10": [0.29, 0.7, 6.5, 7.6, 8.4], "optB88-vdW": [0.32, 0.71, 6.4, 7.5, 8.4], "RPBE": [0.34, 0.7, 6.5, 7.7, 8.5], "bonds_at_the_saddle": "C–H 1.73 Å", "log10_prefactor": 13.8}, {"step": "CH2* → CH* + H*", "times": "15", "rev-vdW-DF2": [-0.01, 0.64, 7.3, 8.3, 9.0], "r²SCAN+rVV10": [-0.1, 0.7, 6.7, 7.8, 8.6], "optB88-vdW": [-0.03, 0.65, 7.2, 8.2, 9.0], "RPBE": [0.1, 0.74, 6.2, 7.5, 8.3], "bonds_at_the_saddle": "C–H 1.68 Å", "log10_prefactor": 13.9}, {"step": "2 CH* → C2H2*", "times": "15/2", "values": "as above"}, {"step": "C2H2* → C2H2(g)", "times": "15/2", "values": "as above"}, {"step": "2 H* → H2*", "times": "15", "values": "as above"}, {"step": "H2* → H2(g)", "times": "15", "values": "as above"}]}]}, "competing_reactions": {"fastest_steps_of_each_reactant_and_ligand": {"Rh(CH2CHCH2)(CO)2*": [{"step": "Rh(CH2CHCH2)(CO)2* → Rh(CH2CHCH2)(CO)* + CO*", "values": "as above"}, {"step": "Rh(CH2CHCH2)(CO)2* → Rh(CO)2* + CH2CHCH2*", "rev-vdW-DF2": [-0.3, 0.53, 8.6, 9.5, 10.1], "r²SCAN+rVV10": [-0.29, 0.51, 8.8, 9.6, 10.2], "optB88-vdW": [-0.26, 0.51, 8.8, 9.6, 10.2], "RPBE": [-0.15, 0.77, 6.0, 7.3, 8.3], "bonds_at_the_saddle": "Rh–C 2.81 Å", "log10_prefactor": 14.1}, {"step": "Rh(CH2CHCH2)(CO)2* + H* → Rh(CO)2* + CH3CHCH2*", "note": "Its top is the highest of several saddles.", "rev-vdW-DF2": [-0.18, 0.76, 4.7, 6.1, 7.1], "r²SCAN+rVV10": [-0.12, 0.84, 3.9, 5.4, 6.5], "optB88-vdW": [-0.23, 0.78, 4.5, 6.0, 7.0], "RPBE": [-0.22, 0.97, 2.5, 4.3, 5.6], "bonds_at_the_saddle": "Rh–C 2.26 Å, C–H 1.65 Å", "log10_prefactor": 12.8}, {"step": "Rh(CH2CHCH2)(CO)2* → Rh(CH2CHCH2)(CO)2(g)", "rev-vdW-DF2": [2.96, 2.96, -12.1, -6.8, -3.1], "r²SCAN+rVV10": [3.33, 3.33, -16.1, -10.0, -5.8], "optB88-vdW": [2.89, 2.89, -11.4, -6.2, -2.6], "RPBE": [1.47, 1.47, 3.7, 6.3, 8.1], "log10_prefactor": 19.2}], "Al(CH3)3*": [{"step": "Al(CH3)3* → Al(CH3)2* + CH3*", "values": "as above"}, {"step": "Al(CH3)3* → Al(CH3)3(g)", "rev-vdW-DF2": [1.47, 1.47, 2.9, 5.4, 7.2], "r²SCAN+rVV10": [1.67, 1.67, 0.7, 3.7, 5.7], "optB88-vdW": [1.43, 1.43, 3.3, 5.8, 7.5], "RPBE": [0.42, 0.42, 13.0, 13.1, 13.1], "log10_prefactor": 18.3}], "CH2CHCH2*": [{"step": "CH2CHCH2* → CH2CHCH* + H*", "rev-vdW-DF2": [0.54, 1.05, 3.1, 4.8, 6.0], "r²SCAN+rVV10": [0.45, 1.0, 3.7, 5.3, 6.4], "optB88-vdW": [0.61, 1.13, 2.3, 4.1, 5.4], "RPBE": [0.67, 1.18, 1.8, 3.7, 5.1], "bonds_at_the_saddle": "C–H 1.65 Å", "log10_prefactor": 14.1}], "CO*": [{"step": "CO* → CO(g)", "values": "as above"}, {"step": "CO* → C* + O*", "rev-vdW-DF2": [1.41, 2.69, -16.0, -11.1, -7.7], "r²SCAN+rVV10": [1.41, 2.88, -17.9, -12.7, -9.0], "optB88-vdW": [1.26, 2.67, -15.8, -10.9, -7.5], "RPBE": [1.98, 3.08, -20.1, -14.5, -10.6], "bonds_at_the_saddle": "C–O 1.78 Å", "log10_prefactor": 12.6}], "CH3*": [{"step": "CH3* → CH2* + H*", "values": "as above"}, {"step": "CH3* → CH3(g)", "rev-vdW-DF2": [1.93, 1.93, -3.2, 0.2, 2.5], "r²SCAN+rVV10": [1.9, 1.9, -2.9, 0.4, 2.7], "optB88-vdW": [1.83, 1.83, -2.2, 1.0, 3.3], "RPBE": [1.36, 1.36, 2.9, 5.2, 6.8], "log10_prefactor": 17.1}]}, "the_precursor_alone": {"about": "One dose and purge of the precursor on the clean face at 400 °C, in rev-vdW-DF2's simulation.", "gases_given_off_less_taken_up_per_nm2": {"CO(g)": 9.9, "H2(g)": 5.1, "Rh(CH2CHCH2)(CO)2(g)": -5.0, "C2H2(g)": 0.96, "CH3CHCH2(g)": 0.77}, "left_on_each_nm2": {"CH2CCH*": 2.7, "C2*": 1.3, "Rh*": 0.51}, "one_of_its_routes": "Rh(CH2CHCH2)(CO)2(g) → Rh(s) + CH2CCH* + 2 CO(g) + H2(g)", "steps": [{"step": "Rh(CH2CHCH2)(CO)2(g) → Rh(CH2CHCH2)(CO)2*", "values": "as above"}, {"step": "Rh(CH2CHCH2)(CO)2* → Rh(CO)2* + CH2CHCH2*", "values": "as above"}, {"step": "Rh(CO)2* → Rh(CO)* + CO*", "rev-vdW-DF2": [0.37, 0.65, 6.3, 7.5, 8.4], "r²SCAN+rVV10": [0.34, 0.61, 6.8, 8.0, 8.8], "optB88-vdW": [0.32, 0.63, 6.5, 7.7, 8.5], "RPBE": [0.16, 0.62, 6.7, 7.8, 8.6], "bonds_at_the_saddle": "Rh–C 2.63 Å", "log10_prefactor": 13.3}, {"step": "CH2CHCH2* → CH2CHCH* + H*", "values": "as above"}, {"step": "CH2CHCH* → CH2CCH* + H*", "rev-vdW-DF2": [-0.43, 0.82, 5.6, 6.9, 7.9], "r²SCAN+rVV10": [-0.51, 0.85, 5.4, 6.7, 7.6], "optB88-vdW": [-0.33, 0.89, 4.9, 6.3, 7.3], "RPBE": [-0.35, 0.94, 4.4, 5.9, 7.0], "bonds_at_the_saddle": "C–H 1.49 Å", "log10_prefactor": 14.1}, {"step": "Rh(CO)* → Rh* + CO*", "rev-vdW-DF2": [0.17, 0.42, 8.1, 8.8, 9.4], "r²SCAN+rVV10": [0.16, 0.38, 8.6, 9.2, 9.7], "optB88-vdW": [0.18, 0.46, 7.7, 8.5, 9.1], "RPBE": [0.15, 0.56, 6.6, 7.6, 8.4], "bonds_at_the_saddle": "Rh–C 2.50 Å", "log10_prefactor": 12.6}, {"step": "CO* → CO(g)", "times": "2", "values": "as above"}, {"step": "2 H* → H2*", "values": "as above"}, {"step": "H2* → H2(g)", "values": "as above"}, {"step": "Rh* → Rh(s)", "values": "as above"}]}, "by_thermodynamics": {"about": "Each reactant's most favourable overall reaction by itself or with the film, whatever its rate, among the calculated solids and this network's gases, by rev-vdW-DF2's free energy at 300 °C.", "Rh(CH2CHCH2)(CO)2": {"reaction": "4/3 RhAl(s) + Rh(CH2CHCH2)(CO)2(g) → 2/3 Al2O3(s) + 7/3 Rh(s) + 15/4 C(s) + 5/4 CH4(g)", "electronic energy, and free energy at 200, 300 and 400 °C with each gas at 1 bar, in eV": {"rev-vdW-DF2": [-6.98, -6.38, -6.26, -6.13], "r²SCAN+rVV10": [-7.45, -6.85, -6.73, -6.6], "optB88-vdW": [-7.31, -6.71, -6.59, -6.46], "RPBE": [-4.57, -3.97, -3.85, -3.72]}, "agreement": "The functionals agree on the sign at 300 °C, where they differ by up to 2.88 eV, or 49% of its mean size."}, "Al(CH3)3": {"reaction": "Al(CH3)3(g) → 1/4 Al4C3(s) + 9/4 CH4(g)", "electronic energy, and free energy at 200, 300 and 400 °C with each gas at 1 bar, in eV": {"rev-vdW-DF2": [-1.58, -1.92, -1.98, -2.05], "r²SCAN+rVV10": [-1.71, -2.04, -2.11, -2.17], "optB88-vdW": [-1.54, -1.87, -1.94, -2.01], "RPBE": [-1.28, -1.62, -1.69, -1.75]}, "agreement": "The functionals agree on the sign at 300 °C, where they differ by up to 0.42 eV, or 22% of its mean size."}}, "decomposition_in_the_gas": {"method": "Single points in Gaussian bases in our DFT code, on PBE0-D3(BJ) structures, for the single steps that a search with the learned potential OrbMol-v2 found likeliest. Saddles have transition-state theory's rates, and bonds that break without one a ceiling, from rejoining at every collision. The rates are for 10 Pa of the vapour in 100 Pa of N2, and are forward ones alone, so less is lost where the products rejoin. Surfaces, chains and routes of several steps aren't counted, and can be far faster. Against 5 measured rates of silanes' and aluminium alkyls' eliminations at high pressure, the rates were off by a mean factor of 18.1 in ωB97M-V, 19.8 in PBE0-D3(BJ) and 86.0 in r²SCAN-D4. As free-energy barriers, in ωB97M-V, 8 differences between them of over 0.2 eV (0.68 on average) were 29% off, and 100% had the right sign. So ωB97M-V missed our pass mark (tenfold, with differences under 50% off and 85% right in sign). No transition metal's rate was checked, nor the slowing at low pressure. These rates aren't in the simulation.", "Rh(CH2CHCH2)(CO)2": {"fastest_at_400_°C": "Rh(CH2CHCH2)(CO)2 → Rh(CH2CHCH2)(CO) + CO", "log10 of a ceiling on the calculated channels' forward rate per second at 200, 300 and 400 °C": {"ωB97M-V": [-1.3, 1.8, 3.7], "PBE0-D3(BJ)": [-3.8, 0.0, 2.5], "r²SCAN-D4": [-5.3, -1.3, 1.5], "ωB97M(2)": [-3.3, 0.4, 2.8], "CCSD(T)": [-2.2, 1.2, 3.3]}}, "Al(CH3)3": {"fastest_at_400_°C": "Al(CH3)3 → Al(CH3)2 + CH3", "log10 of a ceiling on the calculated channels' forward rate per second at 200, 300 and 400 °C": {"ωB97M-V": [-21.6, -14.8, -9.9], "PBE0-D3(BJ)": [-18.9, -12.6, -8.1], "r²SCAN-D4": [-17.6, -11.4, -7.1], "ωB97M(2)": [-21.1, -14.3, -9.6], "CCSD(T)": [-20.3, -13.7, -9.0]}}}}, "simulated_growth": {"about": "Simulated every 25 °C. Growth is the metal's atoms a nm² in the last cycle, and counts from 0.15. It's unlimited, as in chemical vapour deposition, if it's over 30 or if a dose of the precursor by itself still deposits over a quarter as much after 200 to 1,900 s of it, on the shared steps, which lack any traps or routes that this cycle's add. That deposit may then still be changing, by tenfold or more. What one reactant deposits otherwise is named at about that share, and etching is a net loss of the metal. Such rates assume an endless supply of gas. Self-limited growth needn't be saturated, since the cycle may clear the residues that stop a reactant by itself. A window is where growth is self-limited, the metal's share of the deposit is within 9 at.% of the film's, the precursor doesn't go on depositing with its residues, and no foreign solid is named. One is named only if it's favoured at the end of every dose (in unlimited growth, of the precursor's), among the elements and the incomplete set of compounds, nearly all binary, that were calculated. The face also has to hold over one atom a nm² of each of its foreign elements, even if only in whole ligands, so a solid may be favoured within a window too. Of several, the one that gains most for each of its atoms is named, though another may be more stable. All four functionals put every checked deposition from a halide, a carbonyl or RuO4 too far uphill, by about half of its enthalpy's mean size, so a lack of growth, or etching, may be false even where they agree.", "doubt": "The precursor's carbon has no sink in the model's main runs, so any that stays shuts the face, and limits the growth by assumption. A lack of deposition by the precursor alone, or a window's upper end, is therefore no sign that it's stable. In the other limit, if its carbon can also become graphite with no barrier, which may be too easy, the precursor alone first goes on depositing at 375 °C in rev-vdW-DF2. Only bare C atoms and chains become graphite, so any other fragments can jam the face, and delay that by over 100 K.", "rev-vdW-DF2": {"outcomes": {"50 to 250 °C": "no growth of RhAl, with solid C favoured", "275 to 350 °C": "no growth of RhAl, with solid C favoured; the co-reactant by itself, from the clean face, goes on depositing its own metal", "375 to 425 °C": "growth, off the film's composition, with solid C favoured; the co-reactant by itself, from the clean face, goes on depositing its own metal", "450 to 475 °C": "no growth of RhAl, with solid C favoured; the co-reactant by itself, from the clean face, goes on depositing its own metal", "500 to 525 °C": "no growth of RhAl, with solid C favoured", "550 to 575 °C": "no growth of RhAl, with solid C favoured; the co-reactant by itself, from the clean face, goes on depositing its own metal", "600 to 650 °C": "the cycles deposit an excess of the co-reactant's metal, with solid C favoured; the co-reactant by itself, from the clean face, goes on depositing its own metal"}, "°C": [100, 150, 200, 250, 300, 350, 400], "Rh in a cycle": [0.0069, 0, 0, 0, 0, 0.066, 0.73], "Al in a cycle": [0, 0, 0, 0, 0.008, 0.13, 1.9], "Rh from the precursor alone, with no sink for its carbon": [0, 0, 0, 0, 0, 0.023, 0.025], "Rh from the precursor alone, if its residues can form solids, and its carbon graphite, with no barrier": [0, 0, 0, 0, 0, 0.028, 5.0], "atoms from Al(CH3)3 alone, in one dose after a long exposure of the clean face": [0, 0, 0, 0.084, 0.56, 3.0, 13], "still_changing_in_the_last_cycle": "475 °C", "earlier_cycles_that_did_grow_where_the_last_doesn't,_if_ten_or_more": {"100 °C": 16}, "where_the_layer_swings_from_cycle_to_cycle_so_that_the_last_ones'_mean_is_given": "425 °C", "C left in broken ligands by its first dose": [0.21, 5.2, 6.9, 12, 12, 12, 11], "at_350_°C_where_the_cycles_give_no_growth": {"left_on_each_nm2": {"Al*": 12, "Al(CH3)*": 5.9, "CH2CCH*": 3.1, "C2*": 1.3}, "most_limiting_step": "CHCHCH* → C2H2* + CH*, in the dose and purge of Al(CH3)3. Its barrier on the bare face is 1.21 eV. Made ten times faster both ways, it raises the growth a few cycles later from 0.065 to 0.56, the most of 23 tried that pile up no residue. Over the last 20 of 200 more cycles the mean growth is 0.61 with that haste, and 0.057 without."}}, "r²SCAN+rVV10": {"outcomes": {"50 to 275 °C": "no growth of RhAl, with solid C favoured", "300 to 625 °C": "no growth of RhAl, with solid C favoured; the co-reactant by itself, from the clean face, goes on depositing its own metal", "650 °C": "the cycles deposit an excess of the co-reactant's metal, with solid C favoured; the co-reactant by itself, from the clean face, goes on depositing its own metal"}, "°C": [100, 150, 200, 250, 300, 350, 400], "Rh in a cycle": [0, 0, 0, 0, 0, 0, 0.051], "Al in a cycle": [0, 0, 0.03, 0, 0, 0.07, 0.14], "Rh from the precursor alone, with no sink for its carbon": [0.0062, 0.011, 0.0088, 0, 0, 0, 0.0093], "Rh from the precursor alone, if its residues can form solids, and its carbon graphite, with no barrier": [0.0062, 0.011, 0.0088, 0, 0, 0, 0.014], "atoms from Al(CH3)3 alone, in one dose after a long exposure of the clean face": [0, 0, 0, 0.025, 0.18, 1.3, 5.8], "still_changing_in_the_last_cycle": "75, 125, 200 and 400 to 600 °C", "earlier_cycles_that_did_grow_where_the_last_doesn't,_if_ten_or_more": {"100 °C": 32}, "C left in broken ligands by its first dose": [0.45, 4.3, 4.7, 9.2, 12, 12, 12], "at_400_°C_where_the_cycles_give_no_growth": {"left_on_each_nm2": {"Al*": 16, "Al(CH3)*": 5.2, "CH2CCH*": 3.1, "C2*": 1.3}, "most_limiting_step": "CHCHCH* → C2H2* + CH*, in the dose and purge of Al(CH3)3. Its barrier on the bare face is 1.29 eV. Made ten times faster both ways, it raises the growth a few cycles later from 0.05 to 0.49, the most of 19 tried that pile up no residue. Over the last 20 of 200 more cycles the mean growth is 0.47 with that haste, and 0.035 without."}}, "optB88-vdW": {"outcomes": {"50 to 525 °C": "no growth of RhAl, with solid C favoured", "550 to 600 °C": "no growth of RhAl, with solid C favoured; the co-reactant by itself, from the clean face, goes on depositing its own metal", "625 to 650 °C": "the cycles deposit an excess of the co-reactant's metal, with solid C favoured; the co-reactant by itself, from the clean face, goes on depositing its own metal"}, "°C": [100, 150, 200, 250, 300, 350, 400], "Rh in a cycle": [0.01, 0, 0, 0, 0.0077, 0.096, 0], "Al in a cycle": [0, 0, 0, 0, 0.0079, 0.097, 0.017], "Rh from the precursor alone, with no sink for its carbon": [0, 0, 0, 0, 0, 0.026, 0.028], "Rh from the precursor alone, if its residues can form solids, and its carbon graphite, with no barrier": [0, 0, 0, 0, 0, 0.029, 5.5], "atoms from Al(CH3)3 alone, in one dose after a long exposure of the clean face": [0, 0, 0, 0.012, 0.062, 0.028, 0.028], "still_changing_in_the_last_cycle": "125 and 350 to 500 °C", "earlier_cycles_that_did_grow_where_the_last_doesn't,_if_ten_or_more": {"375 °C": 44, "400 °C": 26}, "C left in broken ligands by its first dose": [0.0087, 6.9, 8.9, 12, 12, 12, 9.8], "at_400_°C_where_the_cycles_give_no_growth": {"left_on_each_nm2": {"Al*": 9.9, "C2*": 6.0, "Al(CH3)*": 5.1, "Al(CH2CHCH2)*": 0.51}, "most_limiting_step": "CHC* + H* → C2H2*, in the dose and purge of Al(CH3)3. Its barrier on the bare face is 1.06 eV. Made ten times faster both ways, it raises the growth a few cycles later from 0.00067 to 0.0016, the most of 2 tried that pile up no residue. Over the last 20 of 200 more cycles the mean growth is 0.00045 with that haste, and 3e-06 without."}}, "RPBE": {"outcomes": {"50 °C": "no growth of RhAl", "75 to 550 °C": "no growth of RhAl, with solid C favoured", "575 to 625 °C": "no growth of RhAl, with solid C favoured; the co-reactant by itself, from the clean face, goes on depositing its own metal", "650 °C": "the cycles deposit an excess of the co-reactant's metal, with solid C favoured; the co-reactant by itself, from the clean face, goes on depositing its own metal"}, "°C": [100, 150, 200, 250, 300, 350, 400], "Rh in a cycle": [0, 0, 0, 0, 0, 0, 0], "Al in a cycle": [0, 0, 0, 0, 0.019, 0.0059, 0.0057], "Rh from the precursor alone, with no sink for its carbon": [0, 0, 0, 0, 0, 0.014, 0.011], "Rh from the precursor alone, if its residues can form solids, and its carbon graphite, with no barrier": [0, 0, 0, 0, 0, 0.24, 7.1], "still_changing_in_the_last_cycle": "350, 475, 525 and 650 °C", "earlier_cycles_that_did_grow_where_the_last_doesn't,_if_ten_or_more": {"100 °C": 14}, "C left in broken ligands by its first dose": [0.091, 6.6, 12, 12, 12, 12, 9.8], "at_400_°C_where_the_cycles_give_no_growth": {"left_on_each_nm2": {"Al*": 5.3, "C2*": 4.0, "Al(CH3)*": 4.0}, "most_limiting_step": "Rh(CH2CHCH2)(CO)2* → Rh(CH2CHCH2)(CO)* + CO*, in the dose and purge of Rh(CH2CHCH2)(CO)2. Its barrier on the bare face is 0.20 eV. Made ten times faster both ways, it raises the growth a few cycles later from 5.5e-05 to 0.00047, the most of 4 tried that pile up no residue. Over the last 20 of 200 more cycles the mean growth is 0.00028 with that haste, and 2.9e-05 without."}}, "rev-vdW-DF2, if every adsorbate crowds every other": {"50 °C": "no growth of RhAl", "75 to 300 °C": "no growth of RhAl, with solid C favoured", "325 to 425 °C": "unlimited growth, off the film's composition, with solid C favoured", "450 to 475 °C": "unlimited growth, with solid C favoured", "500 to 650 °C": "unlimited growth, off the film's composition, with solid C favoured"}}, "one_simulated_cycle": {"about": "Cycle 100 of rev-vdW-DF2's simulation at 375 °C, on each nm². Only the largest amounts are given.", "doses": [{"dose": "Rh(CH2CHCH2)(CO)2", "gases_given_off_less_taken_up": {"CO(g)": 0.39, "Rh(CH2CHCH2)(CO)2(g)": -0.2, "H2(g)": 0.18, "C2H2(g)": 0.097, "CH3(g)": 0.027, "CH3CHCH2(g)": 0.0066}, "left_after_its_purge": {"Al*": 12, "Al(CH3)*": 5.9, "C2*": 2.7, "CH2CCH*": 2.2}, "change_in_solids": {"RhAl(s)": 0.32, "Rh2Al5(s)": -0.066}}, {"dose": "Al(CH3)3", "gases_given_off_less_taken_up": {"H2(g)": 1.0, "C2H2(g)": 0.69, "Al(CH3)3(g)": -0.39, "CH3(g)": 0.13}, "left_after_its_purge": {"Al*": 12, "Al(CH3)*": 5.9, "C2*": 2.7, "CH2CCH*": 2.1}, "change_in_solids": {"RhAl(s)": -0.24, "Rh2Al5(s)": 0.12}}]}, "simulated_window_up_to_400_°C": {"rev-vdW-DF2": "none", "r²SCAN+rVV10": "none", "optB88-vdW": "none", "RPBE": "none", "agreement": "No functional has one.", "rev-vdW-DF2, if every adsorbate crowds every other": "none"}}